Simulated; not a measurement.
{"formula": "La2Y3Au2", "space_group": "C2/m", "property": "magnetic moments under pressure", "method": {"name": "r²SCAN, from cells of slightly less and more volume with the shape and atoms relaxed, at 0 K", "program": "dft", "known_error": "In our tests of r²SCAN on three strongly magnetic metals, the net moment's fall with pressure was within 12% of the measured one in two of them, but three times too small in YFe₂, and in 29 crystals whose d ln m/d ln V was 1 or more, another meta-GGA found no magnetic order in half, and typically differed by a factor of two in the rest."}, "notes": ["The values leave out spin–orbit coupling.", "The remaining notes are on the crystal's structure and ground state.", "r²SCAN can give a metal moments that are too large, or that the real one lacks, and can choose the wrong order."], "values": {"log_moment_slope_with_log_volume": 1.43, "hydrostatic_bulk_modulus_GPa": 50.3}, "structure": {"cell": {"a": 12.916, "b": 3.823, "c": 9.479, "beta": 116.95}, "sites": [["La", "4i", 0.3415, 0, 0.1878], ["Y", "2a", 0, 0, 0], ["Y", "4i", 0.1151, 0, 0.4435], ["Au", "4i", 0.3397, 0, 0.7623]], "relaxed_in": "r²SCAN", "starting_structure": "a calculated one from the Alexandria database"}, "ground_state": {"method": "r²SCAN", "program": "dft", "energy_above_hull_meV_per_atom": 35, "magnetic_order": "antiferromagnetic"}, "notes_on_the_results": {"notes": ["With 2% less and more volume (steps of 0.02 in ln V), and the shape and atoms relaxed, in the same magnetic order, the pressure changes by +1.04 and −0.97 GPa, which is a bulk modulus of 50.3 GPa. Each 1% of volume changes a by 0.28%, b by 0.36% and c by 0.38%, and the angles too.", "The integral of the spin density's size, which is 0.33 μB per atom, changes by −2.93% when squeezed and by +2.79% when stretched, so d ln m/d ln V is 1.43."]}, "run_times": {"this_property": ["r²SCAN relaxation in a fixed cell, 7 runs (14 atoms, 240 k-points, spin-polarised): from 93 s (2 steps) to 7.2 min (3 steps) on 16 vCPUs (AMD EPYC), summing to 24 min."]}}